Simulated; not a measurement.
{"formula": "C14H10N2O5", "space_group": "P2_1", "property": "electric field gradients and quadrupole couplings", "method": {"name": "r²SCAN+rVV10", "program": "dft", "known_error": "In our tests on 74 crystals, 83 quadrupole couplings of various elements lay typically 10% from the measured ones, and within 25% four times in five, though small ones can be far off."}, "notes": ["The gradients are for atoms at rest. Vzz is the tensor's principal value of largest size. A coupling is the size of eQVzz/h, for the isotope's tabulated quadrupole moment Q (Stone, IAEA, INDC(NDS)-0833, 2021). A site's number counts its element's sites in the structure's order.", "Our tests had no ²H, and no ¹⁴N in a molecule. Where water or a CH₃, NH₃ or NH₄ group turns, a measured coupling is an average, and can be far smaller.", "The remaining notes are on the crystal's structure and ground state.", "In a crystal of molecules, the gap in r²SCAN+rVV10 was typically 35 to 45% narrower than by G₀W₀ in our tests."], "caution": "Some of these results are doubtful; see the notes after them.", "values": {"sites": {"C1": {"Vzz_1e21_V_per_m2": 3.51, "asymmetry": 0.18}, "C2": {"Vzz_1e21_V_per_m2": 2.29, "asymmetry": 0.59}, "C3": {"Vzz_1e21_V_per_m2": -2.78, "asymmetry": 0.26}, "C4": {"Vzz_1e21_V_per_m2": 3.14, "asymmetry": 0.06}, "C5": {"Vzz_1e21_V_per_m2": 3.41, "asymmetry": 0.5}, "C6": {"Vzz_1e21_V_per_m2": 1.8, "asymmetry": 0.77}, "C7": {"Vzz_1e21_V_per_m2": 2.77, "asymmetry": 0.39}, "C8": {"Vzz_1e21_V_per_m2": 2.96, "asymmetry": 0.27}, "C9": {"Vzz_1e21_V_per_m2": 2.87, "asymmetry": 0.24}, "C10": {"Vzz_1e21_V_per_m2": -3.11, "asymmetry": 0.68}, "C11": {"Vzz_1e21_V_per_m2": 3.27, "asymmetry": 0.02}, "C12": {"Vzz_1e21_V_per_m2": 3.12, "asymmetry": 0.2}, "C13": {"Vzz_1e21_V_per_m2": 3.46, "asymmetry": 0.09}, "C14": {"Vzz_1e21_V_per_m2": 3.62, "asymmetry": 0.83}, "H1": {"Vzz_1e21_V_per_m2": 2.85, "asymmetry": 0.05, "isotope": "2H", "quadrupole_coupling_size_MHz": 0.197, "highest_NQR_line_MHz": 0.15}, "H2": {"Vzz_1e21_V_per_m2": 2.84, "asymmetry": 0.06, "isotope": "2H", "quadrupole_coupling_size_MHz": 0.196, "highest_NQR_line_MHz": 0.15}, "H3": {"Vzz_1e21_V_per_m2": 2.91, "asymmetry": 0.04, "isotope": "2H", "quadrupole_coupling_size_MHz": 0.201, "highest_NQR_line_MHz": 0.153}, "H4": {"Vzz_1e21_V_per_m2": 2.89, "asymmetry": 0.04, "isotope": "2H", "quadrupole_coupling_size_MHz": 0.2, "highest_NQR_line_MHz": 0.152}, "H5": {"Vzz_1e21_V_per_m2": 2.82, "asymmetry": 0.08, "isotope": "2H", "quadrupole_coupling_size_MHz": 0.195, "highest_NQR_line_MHz": 0.15}, "H6": {"Vzz_1e21_V_per_m2": 2.88, "asymmetry": 0.05, "isotope": "2H", "quadrupole_coupling_size_MHz": 0.199, "highest_NQR_line_MHz": 0.152}, "H7": {"Vzz_1e21_V_per_m2": 2.75, "asymmetry": 0.08, "isotope": "2H", "quadrupole_coupling_size_MHz": 0.19, "highest_NQR_line_MHz": 0.147}, "H8": {"Vzz_1e21_V_per_m2": 3.04, "asymmetry": 0.23, "isotope": "2H", "quadrupole_coupling_size_MHz": 0.21, "highest_NQR_line_MHz": 0.169}, "H9": {"Vzz_1e21_V_per_m2": 2.88, "asymmetry": 0.05, "isotope": "2H", "quadrupole_coupling_size_MHz": 0.199, "highest_NQR_line_MHz": 0.151}, "H10": {"Vzz_1e21_V_per_m2": 2.84, "asymmetry": 0.11, "isotope": "2H", "quadrupole_coupling_size_MHz": 0.196, "highest_NQR_line_MHz": 0.153}, "O1": {"Vzz_1e21_V_per_m2": -15.1, "asymmetry": 0.34, "isotope": "17O", "quadrupole_coupling_size_MHz": 9.35, "highest_NQR_line_MHz": 2.74}, "O2": {"Vzz_1e21_V_per_m2": 12.9, "asymmetry": 0.23, "isotope": "17O", "quadrupole_coupling_size_MHz": 7.97, "highest_NQR_line_MHz": 2.36}, "O3": {"Vzz_1e21_V_per_m2": -22.5, "asymmetry": 0.63, "isotope": "17O", "quadrupole_coupling_size_MHz": 13.9, "highest_NQR_line_MHz": 3.91}, "O4": {"Vzz_1e21_V_per_m2": -22.1, "asymmetry": 0.67, "isotope": "17O", "quadrupole_coupling_size_MHz": 13.7, "highest_NQR_line_MHz": 3.83}, "O5": {"Vzz_1e21_V_per_m2": -14.7, "asymmetry": 0.23, "isotope": "17O", "quadrupole_coupling_size_MHz": 9.1, "highest_NQR_line_MHz": 2.7}, "N1": {"Vzz_1e21_V_per_m2": -7.13, "asymmetry": 0.44, "Vzz_axis": "at 82° to the line to its nearest atom, an H", "isotope": "14N", "quadrupole_coupling_size_MHz": 3.52, "highest_NQR_line_MHz": 3.03}, "N2": {"Vzz_1e21_V_per_m2": -2.52, "asymmetry": 0.04, "Vzz_axis": "at 61° to its shortest bond (to O)", "isotope": "14N", "quadrupole_coupling_size_MHz": 1.25, "highest_NQR_line_MHz": 0.948}}}, "structure": {"cell": {"a": 3.895, "b": 11.963, "c": 12.583, "beta": 92.7}, "sites": [["C", "2a", -0.0016, 0, 0.2509], ["C", "2a", 0.0326, 0.1128, 0.4106], ["C", "2a", 0.0546, 0.0633, 0.7052], ["C", "2a", 0.0376, 0.939, 0.8571], ["C", "2a", 0.0408, 0.6373, 0.476], ["C", "2a", 0.0732, 0.5142, 0.6422], ["C", "2a", 0.0804, 0.6495, 0.235], ["C", "2a", 0.1123, 0.5222, 0.0836], ["C", "2a", 0.1179, 0.9588, 0.7525], ["C", "2a", 0.1635, 0.626, 0.1312], ["C", "2a", 0.1746, 0.0814, 0.1973], ["C", "2a", 0.1973, 0.1962, 0.3549], ["C", "2a", 0.2707, 0.18, 0.249], ["C", "2a", 0.2797, 0.4289, 0.5888], ["H", "2a", 0.0877, 0.4247, 0.7898], ["H", "2a", 0.0893, 0.8578, 0.8924], ["H", "2a", 0.1164, 0.7325, 0.2667], ["H", "2a", 0.1877, 0.5075, 0.0032], ["H", "2a", 0.2267, 0.8928, 0.7053], ["H", "2a", 0.2377, 0.0687, 0.1154], ["H", "2a", 0.2752, 0.2723, 0.3962], ["H", "2a", 0.2882, 0.0153, 0.5688], ["H", "2a", 0.4064, 0.2438, 0.2065], ["H", "2a", 0.4934, 0.79, 0.3908], ["O", "2a", 0.2405, 0.7136, 0.4567], ["O", "2a", 0.3548, 0.3407, 0.6486], ["O", "2a", 0.3218, 0.8106, 0.1073], ["O", "2a", 0.4167, 0.6931, 0.9815], ["O", "2a", 0.3791, 0.4388, 0.4982], ["N", "2a", 0.1329, 0.0753, 0.5985], ["N", "2a", 0.3109, 0.7163, 0.0693]], "relaxed_in": "r²SCAN+rVV10", "starting_structure": "a measured one from the Crystallography Open Database"}, "ground_state": {"method": "r²SCAN+rVV10", "program": "dft", "energy_above_hull_meV_per_atom": 314, "magnetic_order": "none"}, "notes_on_the_results": {"notes": ["By Löwdin's projections, N1's p orbital along the axis of Vzz holds 1.57 electrons, and the two across it 1.24 each on average; N2's p orbital along the axis of Vzz holds 1.13 electrons, and the two across it 1.06 each on average. These counts move charge from anions to cations, so they compare only between sites with like neighbours, and to about 0.03 electron. In our tests such counts followed large changes of a gradient, but not always those of about 10%.", "Where the asymmetry is near 1, Vzz's sign and axis say little.", "The remaining notes are on the crystal's structure and ground state.", "Its volume ends 6% smaller than in the measured structure from which it began. The calculation leaves out thermal and zero-point expansion."]}, "run_times": {"this_property": ["r²SCAN+rVV10 single point with electric field gradients (62 atoms, 84 k-points): 16 s on 16 vCPUs (AMD EPYC).", "r²SCAN+rVV10 single point (62 atoms, 84 k-points): 71 s on 16 vCPUs (Intel Xeon).", "Together these used 23 vCPU-minutes."]}}